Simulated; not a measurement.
{"formula": "MgCdSe2", "space_group": "R3m", "property": "electronic permittivity and Born charges", "method": {"name": "HSE06 perturbation theory, with the ions held, on the structure from r²SCAN+rVV10", "program": "dft", "known_error": "In our tests of HSE06 on 19 crystals without moments, the electronic permittivity was typically 2% from the measured one, and at worst 35% too low."}, "notes": ["Those differ slightly, which adds to the error of any difference between the runs, and can by itself fail a check.", "The indices and the reflectance, at normal incidence, hold well below the gap and above the vibrations, and the polarisability is by Clausius and Mossotti's relation. A single permittivity is a mean over directions, and the single index and the reflectance follow from the mean electronic permittivity. The principal indices are listed lowest first, and the birefringence is their spread.", "Tensors have x along a and y in the plane of a and b, and a Born tensor is that of the atom at its site's listed position, with a row for each direction of the field. An element's sites are numbered in the structure's order.", "The structure's stability wasn't tested in HSE06.", "The remaining notes are on the crystal's structure and ground state.", "The gap in r²SCAN+rVV10 is typically 20 to 30% too narrow, by our tests."], "caution": "Some of these results are doubtful; see the notes after them.", "structure": {"cell": {"a": 4.256, "c": 20.802}, "sites": [["Mg", "3a", 0, 0, 0], ["Cd", "3a", 0, 0, 0.4979], ["Se", "3a", 0, 0, 0.3709], ["Se", "3a", 0, 0, 0.8768]], "relaxed_in": "r²SCAN+rVV10", "starting_structure": "a calculated one from the Alexandria database"}, "values": {"electronic_permittivity": 5.05, "refractive_index": 2.25, "principal_refractive_indices": [2.24, 2.251, 2.251], "birefringence": 0.01, "reflectance_below_the_gap": 0.148, "electronic_polarisability_Å3_per_formula_unit": 14.9, "electronic_permittivity_tensor": [[5.07, 0, 0], [0, 5.07, 0], [0, 0, 5.02]], "born_charges_e": [{"site": "Mg", "mean": 1.94, "tensor": [[1.89, 0, 0], [0, 1.89, 0], [0, 0, 2.05]]}, {"site": "Cd", "mean": 2.13, "tensor": [[2.19, 0, 0], [0, 2.19, 0], [0, 0, 2.02]]}, {"site": "Se1", "mean": -1.95, "tensor": [[-1.91, 0, 0], [0, -1.91, 0], [0, 0, -2.04]]}, {"site": "Se2", "mean": -2.12, "tensor": [[-2.16, 0, 0], [0, -2.16, 0], [0, 0, -2.04]]}]}, "ground_state": {"method": "r²SCAN+rVV10", "program": "dft", "energy_above_hull_meV_per_atom": 15, "magnetic_order": "none"}, "notes_on_the_results": {"notes": ["The field's k-mesh was a little too coarse. So HSE06's response is corrected by two thirds of the change that r²SCAN shows from that mesh to a converged one, since HSE06's electronic permittivity changed by about that share in our tests. Uncorrected, the mean electronic permittivity is 4.92."]}, "run_times": {"this_property": ["HSE06 single point (4 atoms, 49 k-points): 9 s on 16 vCPUs (AMD EPYC).", "HSE06 DFPT permittivity and Born charges with their ground state (4 atoms, 49 k-points): 1.8 min on 16 vCPUs (AMD EPYC).", "r²SCAN DFPT permittivity and Born charges with their ground state (4 atoms, 49 k-points): 28 s on 4 vCPUs (AMD EPYC).", "r²SCAN DFPT permittivity and Born charges with their ground state (4 atoms, 196 k-points, further k-points of its own for the field's response): 46 s on 4 vCPUs (AMD EPYC).", "Together these used 36 vCPU-minutes."]}}